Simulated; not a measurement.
{"formula": "U2Np3ScP6", "space_group": "C2/m", "property": "band gap", "method": {"name": "HSE06, without phonons or spin–orbit coupling", "program": "dft", "known_error": "In our tests HSE06 closed several narrow gaps, of up to 0.3 eV, and an optical one of 0.75 eV. A zero can also be false where the real crystal has a lower symmetry."}, "notes": ["The run keeps the crystal's symmetry, so it could miss a gap that needs orbitals or charges to order.", "The remaining notes are on the crystal's structure and ground state.", "A partly filled 5f shell has several states in r²SCAN, and a calculation can end in one that is up to 0.1 eV per atom above the lowest, with another gap and another ranking of the magnetic orders. In our tests, r²SCAN's volumes for metals with moments on uranium, plutonium or americium ran from 6% too small to 15% too large.", "The ground state's moments on uranium and neptunium are the spins alone, without the orbital moments that spin–orbit coupling brings. The real moments on uranium and neptunium, and their order, may be quite different, and in many such metals they vanish.", "DFT can miss strong correlation in the 5f bands of uranium and neptunium, so the real states at the Fermi level may be quite different.", "r²SCAN can give a metal moments that are too large, or that the real one lacks, and can choose the wrong order."], "caution": "The crystal's structure or ground state is in some doubt; see the notes after the results.", "structure": {"cell": {"a": 7.02, "b": 12.182, "c": 6.833, "beta": 110.1}, "sites": [["U", "4g", 0, 0.1659, 0], ["Np", "2c", 0, 0, 0.5], ["Np", "4h", 0, 0.3323, 0.5], ["Sc", "2b", 0, 0.5, 0], ["P", "4i", 0.2544, 0, 0.2421], ["P", "8j", 0.2431, 0.3367, 0.24]], "relaxed_in": "r²SCAN", "starting_structure": "a calculated one from the Alexandria database"}, "values": {"band_gap_eV": 0.0}, "ground_state": {"method": "r²SCAN", "program": "dft", "energy_above_hull_meV_per_atom": 14, "band_gap_eV": 0.0, "band_gap_with_spin_orbit_eV": 0.0, "magnetic_order": "ferromagnetic"}, "notes_on_the_results": {"notes": ["Neither spin has a gap at the Fermi level in HSE06.", "The remaining notes are on the crystal's structure and ground state.", "Spin–orbit coupling takes the ground state's density of states at the Fermi level from 0.52 to 0.70 per eV per atom. So large a change may come from a sharp peak, and is then unreliable."]}, "run_times": {"this_property": ["HSE06 single point with band energies (12 atoms, 4×4×4 k-mesh, bands at 5 k-points, spin-polarised): 23 min on 16 vCPUs (Intel Xeon).", "HSE06 single point with band energies (12 atoms, 4×4×4 k-mesh, bands at 5 k-points, spin-polarised): 12 min on 32 vCPUs (Intel Xeon).", "PBEsol+U single point, with its SCF unconverged (12 atoms, 12 k-points, spin-polarised): 86 s on 4 vCPUs (Intel Xeon).", "PBEsol+U single point, 3 runs (12 atoms, 12 k-points, spin-polarised): 32 s to 4.3 min each on 4 vCPUs (Intel Xeon), summing to 5.6 min.", "PBEsol+U search for the lowest filling of the orbitals (12 atoms, 12 k-points, spin-polarised, light settings): 2.5 min on 4 vCPUs (Intel Xeon).", "HSE06 single point with band energies, with its SCF unconverged, 4 runs (12 atoms, 4×4×4 k-mesh, bands at 5 k-points, spin-polarised): 2.0 to 5.1 min each on 32 vCPUs (Intel Xeon), summing to 14 min.", "Together these used 21 vCPU-hours."]}}